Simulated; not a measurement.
{"formula": "Y4Mg3Ag", "space_group": "P4/mmm", "property": "Bader charges", "method": {"name": "r²SCAN, with Bader's analysis of the density", "program": "our DFT code", "known_error": "In our tests on over 100 crystals, our DFT code's and VASP's mean charges of an element differed by 0.01 e in the median, and by about 0.3 e at most, in perchlorates, where our DFT code's match a calculation with all the electrons."}, "notes": ["Sites are numbered by element in the order of the structure's list, and are given only where an element's atoms differ by 0.05 e or more.", "A Bader charge is not an oxidation state: in a salt it's usually smaller, and in an alloy it also counts how the atoms share the space.", "Our own script averages the atoms' charges, and gives any maximum of the density on a bond between two like atoms of a non-metal or metalloid to those atoms.", "Electrons between the atoms, as in an electride, count as an atom's unless the density has a maximum there."], "caution": "The crystal's structure or ground state is in some doubt; see the notes after the results.", "structure": {"cell": {"a": 3.73, "c": 15.334}, "sites": [["Y", "2g", 0, 0, 0.1292], ["Y", "2g", 0, 0, 0.386], ["Mg", "1c", 0.5, 0.5, 0], ["Mg", "2h", 0.5, 0.5, 0.255], ["Ag", "1d", 0.5, 0.5, 0.5]], "relaxed_in": "r²SCAN", "starting_structure": "a calculated one from the Alexandria database"}, "values": {"mean_charges_e": {"Y": 1.15, "Mg": -0.89, "Ag": -1.93}, "charges_of_unlike_sites_e": {"Y1": 0.98, "Y2": 1.32}, "mean_basin_volumes_Å3": {"Y": 22.1, "Mg": 30.2, "Ag": 34.5}}, "ground_state": {"method": "r²SCAN", "program": "our DFT code", "energy_above_hull_meV_per_atom": 6, "magnetic_order": "ferromagnetic", "kind_of_order_is_decided_in_this_method": false}, "notes_on_the_results": {"notes": ["The remaining notes are on the crystal's structure and ground state.", "The magnetic order is undecided, since a rougher run with opposed spins, which are slight within the atomic spheres, ended near or below parallel spins and wasn't followed up. DFT often gives a metal weak moments that the real one lacks, so this one's may not be real."]}, "run_times": {"this_property": ["Our DFT code, r²SCAN single point with Bader charges (8 atoms, 392 k-points, spin-polarised): 78 s on 4 vCPUs (AMD EPYC)."]}}